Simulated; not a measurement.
{"formula": "YCuAuIn", "space_group": "F-43m", "property": "optical response and colour of a metal", "method": {"name": "r²SCAN", "program": "dft", "known_error": "In our tests on 21 metals, its reflectance near 633 nm missed the measured one by 4 percentage points in the median, but by 19 to 28 in copper, TiN and AuAl₂, and in an earlier test by 38 in VN."}, "notes": ["The spectrum is that of independent particles, without local fields or spin–orbit coupling. The free electrons' damping isn't calculated, but taken as 0.1 eV. The transitions between bands are smeared by 0.1 eV, and their lifetimes, which would smooth peaks and dips, are left out.", "A reflectance is a flat surface's at normal incidence, and the colour is that of its mirror reflection in daylight. They and ε are means over polarisations. The film is free-standing and has that mean ε, and the sunlight is AM1.5G. The sphere is far smaller than the wavelength, and a value for a range is a mean over photon energy.", "r²SCAN puts the filled d bands of Cu and Au too high, so any transitions from them begin too low, in a true metal by some tenths of an eV.", "The lowest plasmon is taken as the first energy at which ε₁ rises through zero with an ε₂ under 2, or under 5 if that zero is sharp. The strongest peak of energy loss can lie far higher. Over 8 eV ε₁ often grazes zero, so the plasmon can be many eV wide, and another zero could have counted. Its energy hasn't been tested against measurement."], "values": {"unscreened_plasma_energy_of_free_electrons_eV": 5.29, "lowest_plasmon_eV": 12.56, "interband_onset_eV": null, "reflectance_percent": {"450 nm": 49, "550 nm": 66, "633 nm": 69, "650 nm": 67}, "permittivity_at_633_nm": {"ε1": -14, "ε2": 26}, "interband_ε2": {"0.5 eV": 16, "0.75 eV": 20, "1 eV": 31, "1.25 eV": 31, "1.5 eV": 35, "2 eV": 23, "3 eV": 8.6, "5 eV": 8.0}, "plasmonic_quality_−ε1/ε2_at_633_nm": 0.52, "colour_CIELAB": {"L*": 85, "a*": -1, "b*": 14, "C*": 14}, "sunlight_absorbed_by_an_opaque_piece_percent": 38, "daylight_through_a_10_nm_film_percent": 27, "absorption_of_a_small_sphere_in_water_um2_per_um3": {"400 to 700 nm": 22, "700 to 1350 nm": 4.3}, "mean_interband_ε2_from_800_to_2500_nm": 28}, "structure": {"cell": {"a": 6.792}, "sites": [["Y", "4a", 0, 0, 0], ["Cu", "4c", 0.25, 0.25, 0.25], ["Au", "4d", 0.75, 0.75, 0.75], ["In", "4b", 0.5, 0.5, 0.5]], "relaxed_in": "r²SCAN", "starting_structure": "a calculated one from the Open Quantum Materials Database"}, "ground_state": {"method": "r²SCAN", "program": "dft", "energy_above_hull_meV_per_atom": 98, "magnetic_order": "none"}, "notes_on_the_results": {"notes": ["The mean ε₁ first rises through zero at 1.09 eV, but with an ε₂ of 33 that is too damped to count as a plasmon. The lowest zero that is sharp, or has little loss, is the plasmon at 12.56 eV.", "Up to 8 eV, the mean ε₂ of the transitions between bands has local peaks of 37 at 1.4 eV and 12 at 4.3 eV. It is already over 1 at 0.3 eV, the lowest energy that is looked at, so no onset is given. A clear window, in which it stays under 1 just above the plasmon, is looked for only where the plasmon lies under 5 eV.", "The absorption of a small sphere of it in water has no strong, clear peak between 0.5 and 5 eV, but rises to 64 μm² per μm³ by 5 eV. The sphere's plasmon needs ε₁ near −3.5 and a small ε₂."]}, "run_times": {"this_property": ["r²SCAN single point with independent-particle optics (4 atoms, 9×9×9 k-mesh, 61 bands, k·p interpolation between the k-points): 26 s on 4 vCPUs (AMD EPYC)."]}}